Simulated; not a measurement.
{"property": "adsorption energy", "adsorbate": "[Al(NMe2)3]2", "adsorbate_name": "tris(dimethylamido)aluminium dimer", "adsorbate_formula": "C12H36Al2N6", "surface": "α-cristobalite SiO₂(101) with 4.9 single silanols per nm²", "series": ["Adsorption of [Al(NMe2)3]2 on the metals, nitrides and oxides that meet in selective deposition, changing the surface"], "definition": "The energy of the slab with one adsorbate, less those of the relaxed clean slab and the free adsorbate, so that a negative one means binding. It has no zero-point, thermal or spin–orbit term.", "method": "Plane-wave PAW DFT, with a dipole correction and Gaussian smearing of 0.01 eV, extrapolated to none. r²SCAN+rVV10 relaxed the slabs at a cutoff of 570 eV with the Γ point. rev-vdW-DF2, RPBE-D3, HSE06-D3 and ωB97M-V are self-consistent single points on those structures, at 510 eV (570 for ωB97M-V). D3 is the dftd3 library's, with zero damping for RPBE and Becke–Johnson damping for HSE06. The free adsorbate is in a box, at Γ, relaxed from a conformer that the learned potential OrbMol chose. The DFT code's cutoffs are the middle of a smooth edge, and its single points have its search for lower electronic states. The slab's runs have no spin, and that with the adsorbate was tested for a magnetic state.", "slab": "The slab was cut from the bulk crystal, with two sheets of tetrahedra. Its lowest layers are held at the bulk's places, and their cut bonds are capped with H. Its top was annealed with the learned potential PET-MAD-S 1.6, and r²SCAN+rVV10 then chose among several forms. Its cell has 64 O, 32 Si and 16 H, and one adsorbate on one side, which is 0.61 per nm².", "search": "The learned potential PET-MAD with D3 and another learned potential proposed poses from 240 starts and 48 further moves. DFT took a few steps in 10 trials, and went on to relax 3. The search was for the whole molecule, and didn't look for its reactions, whose products may lie much lower. Starts were put in contact, so a barrier may lie between the gas and a structure here.", "known_errors": "Against 14 measured energies of small molecules on hydroxylated silica, r²SCAN+rVV10 failed our check. It missed them by 0.51 eV on average (95% of their mean), mostly binding too strongly, and changes between like cases by 0.30 eV (326%). The other methods' errors in the energies were 83% in rev-vdW-DF2, 78% in RPBE-D3, 101% in HSE06-D3 and 93% in ωB97M-V. All but one of those cases set a powder against the best site of a small patch of glass, which has deep hollows and strained Si. They leave out additions across a Si–O bond, by a rule made after the first results. On quartz, the one crystal, r²SCAN+rVV10's error was 5%. None of those adsorbates had Al. In 76 adsorptions of molecules on silicon and, less often, its oxide and nitride, mostly weak ones, the mean differences from our values corrected to CCSD(T) were 8% (0.05 eV) for r²SCAN+rVV10, 10% for rev-vdW-DF2, 12% for ωB97M-V, 15% for RPBE-D3 and 17% for HSE06-D3. In 70 random cases, two searches that were at least as thorough as this one differed by over 0.05 eV in five (by up to 1.2 eV, or about 50%), and in a sixth only one of them found a minimum with the molecule whole. So a lower structure is missed in a few per cent or more. In 25 cases, 1.3 to 2 times the area moved the energy by 0.02 eV on average (1%), and 0.19 at most. In 27 cases on nine crystalline faces, a slab half as thick again moved it by 0.01 eV on average (1%) and 0.08 at most, but on rutile TiO₂(110) the thickness moved it by up to 0.3 eV (12%).", "adsorption_energy_eV": {"r²SCAN+rVV10": -1.4, "rev-vdW-DF2": -1.24, "RPBE-D3": -1.28, "HSE06-D3": -1.39, "ωB97M-V": -1.35}, "agreement": "The 5 functionals agree on the sign. They span 0.16 eV, or 11% of r²SCAN+rVV10's value.", "log10_of_the_desorption_rate_per_s": {"about": "Only an estimate, which takes the binding energy for the barrier. Its prefactor of 1e16 per second is assumed, and could be off by two or three powers of ten. Each 0.1 eV of error in the energy is about another, and r²SCAN+rVV10 mostly binds too strongly, so the true rate is probably higher, and may lie outside the range. A reaction may come first.", "150 °C": {"r²SCAN+rVV10": -1, "range_over_the_functionals": [-1, 1]}, "300 °C": {"r²SCAN+rVV10": 4, "range_over_the_functionals": [4, 5]}}, "in_r²SCAN+rVV10": {"geometry": {"about": "A bond here is a distance within 0.4 Å of the sum of two covalent radii, or 0.3 Å with H.", "binding": "No atom of it is within bonding distance of the surface. It accepts 2 hydrogen bonds.", "hydrogen_bonds_ang": [{"surface O–H···N": 1.62}, {"surface O–H···N": 1.66}], "height_of_its_lowest_C_over_the_outermost_O_ang": 1.15, "its_most_changed_bonds_free_and_adsorbed_ang": {"Al–N": [[1.806, 1.864], [1.802, 1.854], [1.971, 1.953], [1.962, 1.97]], "C–N": [[1.444, 1.473], [1.444, 1.467], [1.443, 1.466], [1.452, 1.473]]}, "largest_move_in_the_slab_but_for_H_ang": {"O": 0.3}, "shortest_distance_to_its_periodic_images_ang": 4.02}, "parts_of_the_energy_eV": {"straining_the_slab": 0.47, "straining_the_adsorbate": 0.45, "between_its_periodic_images_without_the_slab": -0.03, "joining_the_two_in_those_shapes": -2.29}, "rVV10's_term_within_the_whole_eV": -0.69, "bader_charges_e": {"net_on_the_adsorbate's_atoms": 0.19, "at_its_closest_bonds_before_and_after": {"surface H (which had bonds to 1 O)": [0.62, 0.62], "adsorbate N (which had bonds to 2 C and 1 Al)": [-1.46, -1.42]}}, "dipole_of_the_free_adsorbate_debye": 0.92, "shift_of_the_vacuum_level_on_adsorption_eV": -0.72, "other_relaxed_structures": [{"binding": "No atom of it is within bonding distance of the surface. It accepts 1 hydrogen bond.", "energy_from_the_same_zero_eV": -1.23}, {"binding": "No atom of it is within bonding distance of the surface, and it has no ordinary hydrogen bond.", "energy_from_the_same_zero_eV": -0.89}], "structure": {"about": "In Å, from the slab's nearest atom, with z along the outward normal.", "cell_ang": [[12.857, 0.0, 0.0], [-2.052, 12.692, 0.0], [0.0, 0.0, 32.0]], "adsorbate": ["Al 1.11 1.36 2.46", "C 1.72 1.75 5.29", "N 1.70 0.92 4.10", "C 2.40 -0.32 4.36", "H 1.27 2.72 5.10", "H 2.75 1.93 5.64", "H 1.19 1.28 6.13", "H 3.43 -0.14 4.70", "H 1.90 -0.92 5.14", "H 2.46 -0.94 3.46", "C 2.12 -0.64 0.65", "N 0.94 -0.08 1.32", "C 0.14 -1.18 1.89", "H 2.76 -1.22 1.33", "H 1.82 -1.31 -0.16", "H 2.72 0.16 0.21", "H 0.71 -1.79 2.61", "H -0.22 -1.85 1.10", "H -0.73 -0.79 2.42", "C 3.41 3.09 2.32", "N 2.05 2.93 1.76", "C 2.16 3.02 0.29", "H 3.82 4.08 2.08", "H 4.08 2.34 1.89", "H 3.40 2.96 3.40", "H 2.81 2.23 -0.10", "H 2.58 3.98 -0.01", "H 1.18 2.91 -0.18", "Al 0.58 4.09 2.33", "C -1.26 5.32 0.45", "N 0.07 5.36 1.07", "C 0.31 6.72 1.57", "H -1.40 4.39 -0.11", "H -2.08 5.41 1.17", "H -1.37 6.15 -0.26", "H -0.39 7.00 2.37", "H 0.20 7.44 0.76", "H 1.32 6.81 1.97", "C -0.38 5.32 4.62", "N 0.80 4.79 3.97", "C 1.99 5.27 4.64", "H -0.34 6.42 4.72", "H -0.52 4.91 5.63", "H -1.29 5.09 4.05", "H 2.02 6.37 4.67", "H 2.04 4.92 5.69", "H 2.90 4.94 4.14", "C -1.39 2.14 1.30", "N -0.52 2.46 2.47", "C -1.35 2.30 3.68", "H -1.74 1.11 1.35", "H -2.26 2.80 1.28", "H -0.85 2.25 0.36", "H -2.24 2.94 3.63", "H -1.69 1.26 3.78", "H -0.78 2.56 4.57"], "nearest_atoms_of_the_slab": ["H 0.00 0.00 0.00", "H 0.91 5.54 -0.35", "H 1.43 8.21 -0.87", "O 0.95 1.45 -2.21", "O -2.78 4.52 -2.25", "O 1.12 9.13 -0.92", "O -0.61 -0.19 -0.81", "O 1.34 5.89 -1.22", "O 2.14 -1.93 -2.66", "H 4.87 5.04 -0.85", "H -1.29 8.98 -0.88", "O 5.24 2.65 -1.21", "O -1.59 6.86 -2.86", "O 2.12 3.78 -2.73", "O -2.20 8.79 -1.14", "O 3.47 1.60 -2.88", "H -4.08 1.81 -0.88", "O -4.32 2.75 -0.91", "H -2.88 -0.55 -0.92", "Si -1.73 5.29 -3.21", "Si 3.47 -2.79 -2.32", "O -0.27 4.64 -3.01", "Si 2.01 2.23 -3.15", "Si 1.23 5.14 -2.64", "Si -0.30 0.42 -2.26", "O 5.02 5.99 -0.83", "O -1.64 1.25 -2.68", "Si -2.41 8.24 -2.65"]}}, "orbital_levels_from_the_vacuum_eV": {"about": "A thin slab's edges differ from a thick crystal's, and may be those of either face. An empty level within 1.2 eV of the vacuum is left out.", "r²SCAN+rVV10": {"clean_slab_over_the_whole_zone": {"highest_filled": -8.31, "lowest_empty": -1.59}, "free_adsorbate": {"highest_filled": -4.48}, "with_the_adsorbate_on_the_mesh": {"highest_filled": -4.76, "shares_of_those_on_the_adsorbate": [1.0]}}, "HSE06": {"clean_slab_over_the_whole_zone": {"highest_filled": -9.17, "lowest_empty": -1.4}, "free_adsorbate": {"highest_filled": -5.14}, "with_the_adsorbate_on_the_mesh": {"highest_filled": -5.41, "shares_of_those_on_the_adsorbate": [1.0]}}}, "runs_below": "They are those on the slab with its adsorbate, and any that ran out of memory. The references' had like inputs, and are left out with their warnings. The first steps were stopped after six on purpose, which the DFT code can call a failure.", "run_times": ["relaxations with a learned potential, and not DFT (168 atoms): 81 s on one shared H100.", "search for poses with the learned potential PET-MAD-S 1.6.0 and D3 (168 atoms): 2,961 s on 16 vCPUs (AMD EPYC).", "r²SCAN+rVV10 first steps from several poses in the DFT code, 3 runs (168 atoms): 237 to 934 s each on 8 vCPUs (AMD EPYC).", "r²SCAN+rVV10 relaxation, 3 runs (168 atoms): 205 to 502 s each on 8 vCPUs (AMD EPYC).", "run in the DFT code that needed more memory, 3 runs: 107 to 194 s each on 8 vCPUs (AMD EPYC).", "r²SCAN+rVV10 single point, 3 runs (168 atoms): 88 to 204 s each on 16 vCPUs (AMD EPYC, Intel Xeon).", "rev-vdW-DF2 and RPBE single points (168 atoms): 62 s on 8 vCPUs (AMD EPYC).", "HSE06 single point (168 atoms): 23 s on one H200.", "ωB97M-V single point (168 atoms): 23 s on one H200."]}